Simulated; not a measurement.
{"formula": "Bi2PaMoO8", "space_group": "Cmmm", "property": "effective masses", "method": {"name": "r²SCAN without spin–orbit coupling or phonons, as the bare bands' conductivity masses, averaged over each edge's carriers at 300 K", "program": "The DFT code and BoltzTraP2 26.3.1", "known_error": "We have no test on magnets or on f bands, whose masses depend strongly on the functional."}, "notes": ["A carrier's mass is the harmonic mean over directions.", "The distance to the next band is the least at one k-point, among the states within 0.1 eV of the edge.", "The moments are held in their order, which a real crystal may have lost at 300 K. Another order, even of nearly the same energy, can halve or double a heavy mass.", "In reality an actinide's 5f bands are much changed by spin–orbit coupling and by correlation, which are left out, so the figures for any edge that is made of them are only a rough guide.", "The remaining notes are on the crystal's structure and ground state.", "Few compounds of Pa have been made, so a missing competing phase is likelier than usual.", "With spin–orbit coupling a gap in r²SCAN is usually too narrow, so it needn't be nearer the real one than the gap without.", "r²SCAN can choose the wrong magnetic order, or give one to a crystal that really has none."], "caution": "Some of these results are doubtful; see the notes after them.", "values": {"electron_mass_mₑ": 0.72, "electron_masses_by_direction_mₑ": {"along a": 0.43, "along c": 0.88, "along b": 1.4}, "electron_density_of_states_mass_mₑ": 0.77, "effective_density_of_conduction_states_at_300_K_per_cm3": 1.7e+19, "distance_to_the_next_conduction_band_of_its_spin_eV": 0.28, "hole_mass_mₑ": 1.7, "hole_masses_by_direction_mₑ": {"along b": 0.82, "along c": 2.2, "along a": 15}, "hole_density_of_states_mass_mₑ": 3.8, "effective_density_of_valence_states_at_300_K_per_cm3": 1.8e+20, "distance_to_the_next_valence_band_of_its_spin_eV": 0.95}, "structure": {"cell": {"a": 7.361, "b": 7.333, "c": 6.738}, "sites": [["Bi", "4k", 0, 0, 0.255], ["Pa", "2b", 0.5, 0, 0], ["Mo", "2c", 0.5, 0, 0.5], ["O", "4g", 0.1952, 0, 0], ["O", "4h", 0.2513, 0, 0.5], ["O", "8n", 0, 0.3217, 0.2571]], "relaxed_in": "r²SCAN", "starting_structure": "a calculated one from the Alexandria database"}, "ground_state": {"method": "r²SCAN", "program": "dft", "energy_above_hull_meV_per_atom": 141, "magnetic_order": "antiferromagnetic"}, "notes_on_the_results": {"notes": ["The gap of these bands, 0.83 eV, is well under HSE06's, 1.86, so their edges may be other states than the real ones, or have other shapes.", "The magnetic cell is twice as large as the crystal's primitive cell. That folds the bands, so the next band can be the same one, brought from another wavevector.", "The remaining notes are on the crystal's structure and ground state.", "Without a U, the gap in r²SCAN of a compound with moments on an open d shell can be several times too narrow."]}, "run_times": {"this_property": ["r²SCAN single point with band energies, 5 runs (24 atoms, 108 k-points, spin-polarised): from 16 s (bands at 48 k-points) to 1.8 min (bands at 265 k-points) on 16 vCPUs, summing to 4.0 min.", "BoltzTraP2, band interpolation and Boltzmann transport (24 atoms, 6 bands, 559 irreducible k-points): 4 s on 4 vCPUs (AMD EPYC).", "Together these used 65 vCPU-minutes."]}}